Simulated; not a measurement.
{"step": "O3* → O2* + O*", "covered_by": "C2H5*, 5 in the cell, or 4.9 a nm²", "face": "Ru(0001)", "about": "Part of a network of reactions for the thermal atomic layer deposition of Ru on itself. The slab was cut from the crystal at rev-vdW-DF2's lattice (a = 2.711, c = 4.276 Å), and is 6.4 Å thick, with its lowest 50% of atoms held. In rev-vdW-DF2's tests of this slab with Cl, CO and an adatom, a finer k-mesh than the energies' moved an energy of adsorption by up to 0.01 eV (0.5%), a wider cell (where the site was the same) by 0.01 eV (0.6%), and more held layers by 0.07 eV (3.3%), where the percentages are of those energies' mean size.", "method": "Plane-wave PAW DFT in our DFT code. rev-vdW-DF2 made the structures and vibrations, from starts that learned potentials proposed, and r²SCAN+rVV10, optB88-vdW and RPBE are single points on those structures. optB88-vdW is close kin to rev-vdW-DF2, so their agreement shows little. RPBE has no dispersion, so it binds large fragments too weakly, to the slab and to each other. A star marks what is adsorbed. Energies are electronic, with no zero-point energy unless they say so. PET-MAD ran with D3 dispersion. The slab is Ru64, with its lowest 32 atoms held, in a cell of 1.02 nm² by 22.5 Å, with a dipole correction. Its k-mesh is 2×2 shifted for structures and 3×3 shifted for energies, which are extrapolated from a Gaussian smearing of 0.2 eV. Each energy had a search for lower electronic states. rev-vdW-DF2's also tested for a magnet, and the other methods have spin only where it found one. In a bond or a structure the slab's atoms are marked (s) and the layer's (l), and z is from the slab's highest atom under the layer alone. Atoms count as bonded within 1.22 times the sum of their covalent radii plus 0.1 Å, and hollows of different stacking aren't told apart. Wavenumbers are with the slab held still, so by the reduced mass the stretch of a bond to one of its atoms is too low, by up to about half where that atom is much the lighter. The layer is held still too, so the stretch of a heavy atom's bond to one of its light atoms can be several times too low. The layer's copies are spectators, and whatever the equation names is added to them. Every structure has that same count, which stay whole on the slab but are arranged anew, and its energy is taken against the layer alone, as its own search arranged it, which needn't be the lowest way. What is added can squeeze the spectators into the rest of a small cell, which can cost more than on a wide face at this coverage. Only a metal atom that is added, bare or in a complex, may bond to spectators, and not if one of its ligands is their like. Any other bond to one counts as another species, and so as another step. Whether such a layer would form, or last at a process's temperature, isn't tested here. Each reactant and product is at its lowest found, in a cell of its own with the whole layer. But O3* was sought by landing the free molecule, so a lower form may lie behind a barrier. A path may pass through such a form, and the values still count from the given one.", "the_layer_alone_in_rev-vdW-DF2": {"copies_by_their_bonds": {"C to 3 Ru; H to 1 Ru": 2, "C to 2 Ru": 1, "C to 3 Ru; H to 1 Ru (×2)": 1, "C to 1 Ru": 1}}, "search": "The learned potential PET-MAD began 18 scans and 40 guesses with the bonds half made, tried tops in 48 further arrangements of the spectators, and refined the lowest. DFT tried 3 of its lowest paths, and a lower one may exist. Moves between sites, of the spectators too, are taken to be faster than the step.", "known_errors": ["Against 15 barriers of small molecules on Ru, Rh, Ir and NiAl, derived from measurements (three are those of functionals that match molecular beams, one of them RPBE), the mean absolute error was 0.41 eV (46% of the mean size) in rev-vdW-DF2, 0.50 (55%) in r²SCAN+rVV10, 0.35 (39%) in optB88-vdW and 0.16 (18%) in RPBE. On average rev-vdW-DF2 put the 7 from the gas 0.56 eV (77%) too low, the 5 splittings on the surface 0.29 eV (31%) too low and the 3 recombinations 0.28 eV (22%) too high. In rev-vdW-DF2, 29 differences between them of over 0.2 eV (0.87 on average) were 58% off, and 86% had the right sign. So rev-vdW-DF2 missed our pass mark (0.2 eV and 25%, with differences under 50% off and 85% right in sign). RPBE met it. Trends between faces are barely tested. No measured case had a halogen, a precursor or a large ligand, or was on Mo or a silicide.", "That check is of clean faces. Among spectators only two values were checked, water's binding among O on Ru and CO's barrier to burning among O on Rh (with 0.44 of a layer, against the measured 0.5), and the mean absolute error was 0.18 eV (20% of the mean size) in rev-vdW-DF2, 0.33 (37%) in r²SCAN+rVV10, 0.18 (21%) in optB88-vdW and 0.27 (30%) in RPBE. These are too few for a pass.", "A lower arrangement may exist. A fragment that is no step's reactant has seldom had such a start.", "Of 161 random states and tops on covered faces, a search twice as long from another seed found one lower by over 0.1 eV for 29 (18%), by 1.12 eV at most, and only a higher one for 25. It found one for 1 of the 2 that had none.", "In 14 random cases with no spin in the narrower cells, VASP's r²SCAN+rVV10 gave the saddles' heights over their two ends within 0.008 eV of this program's on average (1.0% of their mean size), and 0.04 eV at worst."], "outcome": "On the lowest proposed path DFT found no saddle, and its start relaxed straight to the products. The top is no stationary point: DFT relaxed it with its reacting coordinates held where PET-MAD's path was highest, and with springs on any other bond within the adsorbate that was about to part.", "reaction_energy_eV": {"covered": {"rev-vdW-DF2": -4.52, "r²SCAN+rVV10": -4.95, "optB88-vdW": -4.62, "RPBE": -3.6, "range": "1.35 eV, 31% of their mean size (0.43 eV without RPBE)", "signs": "agree"}}, "in_rev-vdW-DF2": {"apart": {"O3*": "it lies clear of the slab", "O*": "O to 3 Ru", "O2*": "O to 3 Ru"}, "along_the_path": {"top": {"eV_against_the_top_on_the_structures_mesh": 0.0, "parting_O2–O3_Å": 1.49, "bonded": "O to 1 Ru; O to 2 Ru"}, "after": {"eV_against_the_top_on_the_structures_mesh": -1.44, "parting_O2–O3_Å": 3.01, "bonded": "O to 1 Ru; O to 3 Ru"}}, "at_the_top": {"bonds_to_the_slab_Å": {"O1–Ru(s)": [1.98], "O3–Ru(s)": [2.14, 2.15]}, "own_bonds_Å": {"O1–O2": 1.42, "O2–O3": 1.49}, "bader_charge_e": -1.09, "bader_charges_e": {"O1": -0.47, "O2": -0.07, "O3": -0.55}, "work_function_eV": {"the_layer_alone": 3.69, "with_it": 4.14}, "wavenumbers_cm-1": "39 141 175 195 319 337 401 561 740", "to_the_nearest_spectators_Å": ["O1–H(l) 2.30", "O3–H(l) 2.54", "O1–H(l) 2.54"], "structure_Å": "O1 0.00 0.00 1.95; O2 1.14 -0.55 2.61; O3 2.13 -1.07 1.62; Ru(s) 0.01 0.17 -0.02; Ru(s) 1.42 -2.16 -0.08; Ru(s) 2.70 0.13 -0.07; H(l) 0.87 2.06 2.52; H(l) 4.50 -1.93 1.84; H(l) -0.96 -2.35 1.84"}}, "notes": ["Where a top lies below the reactants or the products, the barrier is only the rise to the higher of those."], "doubts": ["The barrier to getting through the layer from the gas has no estimate here, and may be what limits this step.", "Some of these results are doubtful; see the notes after them."], "notes_on_the_results": {"doubts": ["O3* has no bond to the surface, but a Bader charge of -0.66 e in rev-vdW-DF2. The energy of such a transfer of charge depends on the cell's area, and these functionals tend to overstate it.", "In rev-vdW-DF2 6 of 7 starts of O3* didn't stay as they were. The lowest of those became O2* + O*, 5.27 eV below the given state, which may be short-lived.", "On PET-MAD 48 of 56 starts of O3* broke up, so it may split where it reaches the slab, as most of those starts put it in a ready hole in the layer. Its state is only the lowest that stayed whole.", "In rev-vdW-DF2 6 of 9 starts of O2* didn't stay as they were. The lowest of those became 2 O*, 3.74 eV below the given state, which may be short-lived."]}, "run_times": ["a search for a fragment's layers with the learned potential PET-MAD (141 atoms): 2,943 s on 16 vCPUs (AMD EPYC).", "anneals by molecular dynamics, and relaxations with a learned potential, and not DFT (99 atoms): 108 s on one shared H100.", "relaxations with a learned potential, and not DFT (99 atoms): 2 s on one shared H100.", "rev-vdW-DF2 relaxation of a slab in our DFT code, 5 runs (99 atoms): 84 to 677 s each on 16 vCPUs (AMD EPYC, Intel Xeon).", "rev-vdW-DF2 single point on a slab in our DFT code, with a search for lower electronic states, 4 runs (99 to 102 atoms): 37 to 326 s each on 16 vCPUs (AMD EPYC, Intel Xeon).", "a search for a fragment's poses with the learned potential PET-MAD (67 atoms): 125 s on 16 vCPUs (AMD EPYC).", "a search for a fragment's poses among spectators with the learned potential PET-MAD (102 atoms): 1,125 s on 16 vCPUs (AMD EPYC).", "a search for a step's saddles with the learned potential PET-MAD (102 atoms): 1,935 s on 16 vCPUs (Intel Xeon).", "rev-vdW-DF2 search for a saddle and its ends in our DFT code, with the learned potential PET-MAD choosing the steps (102 atoms): 1,883 s on 16 vCPUs (AMD EPYC).", "r²SCAN+rVV10 single point on a slab in our DFT code, with a search for lower electronic states, 2 runs (99 to 102 atoms): 126 to 220 s each on 16 vCPUs (AMD EPYC, Intel Xeon).", "optB88-vdW single point on a slab in our DFT code, with a search for lower electronic states, 2 runs (99 to 102 atoms): 96 to 102 s each on 16 vCPUs (Intel Xeon).", "RPBE single point on a slab in our DFT code, with a search for lower electronic states, 2 runs (99 to 102 atoms): 62 to 92 s each on 16 vCPUs (Intel Xeon).", "rev-vdW-DF2 force constants of an adsorbate by finite differences in our DFT code (102 atoms): 739 s on 16 vCPUs (Intel Xeon)."]}